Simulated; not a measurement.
{"material": "amorphous Zn₄₂Ge₂₅In₁₇Al₁₆ oxide", "nominal_atomic_percent": {"Al": 6.63, "Ge": 10.35, "In": 7.04, "O": 58.59, "Zn": 17.39}, "how_its_cells_were_made": "The learned potential PET-MAD-S 1.6 cooled 6 melts of about 102 atoms (starting temperature 3200 to 3500 K) at 71 to 220 K/ps, with its pressure corrected to DFT's, to 45% of their starting temperature, and then to 300 K in a few ps. VASP, in r²SCAN+rVV10 without spin, then relaxed each glass's atoms and volume at 0 K. Springs kept the hot anions from pairing. So fast a quench leaves more disorder than a real glass has, and the composition may really crystallise or unmix.", "cell": "Number 3 of 6. One cell's values scatter about the glass's.", "atoms_in_the_cell": {"Al": 6, "Ge": 10, "In": 8, "O": 59, "Zn": 18}, "structure": {"method": "A learned potential's quench, last relaxed in r²SCAN+rVV10 by our DFT code.", "cubic_cell_side_angstrom": 10.766, "positions_angstrom": {"Al": [[7.46, 5.2, 8.85], [0.24, 3.18, 1.7], [3.98, 6.61, 2.46], [0.5, 10.65, 3.59], [2.13, 3.29, 10.49], [4.6, 9.69, 2.2]], "Ge": [[4.48, 5.61, 10.45], [8.05, 8.07, 10.01], [4.63, 5.31, 4.83], [7.6, 10.16, 5.66], [0.02, 9.53, 6.03], [4.68, 0.97, 7.63], [1.91, 4.25, 4.42], [5.94, 1.56, 2.13], [8.77, 6.68, 3.44], [2.84, 1.23, 1.52]], "In": [[6.81, 2.37, 5.42], [2.11, 2.64, 7.07], [10.42, 4.17, 8.94], [10.63, 5.77, 6.28], [5.28, 8.16, 8.08], [6.95, 0.04, 10.33], [3.46, 0.91, 4.65], [0.39, 7.74, 8.86]], "O": [[8.42, 3.9, 9.7], [4.25, 7.14, 9.65], [6.44, 8.95, 6.28], [7.56, 6.42, 10.36], [4.4, 10.21, 8.44], [6.59, 8.95, 9.51], [5.61, 4.6, 9.52], [10.71, 7.24, 0.05], [3.94, 5.31, 6.46], [6.69, 6.51, 7.73], [8.73, 0.99, 9.83], [4.25, 1.7, 2.64], [7.92, 0.87, 6.56], [8.65, 3.37, 5.1], [9.45, 2.52, 1.9], [5.08, 5.63, 1.35], [0.47, 4.25, 0.27], [4.53, 8.1, 1.57], [9.03, 9.09, 5.86], [6.8, 2.41, 3.32], [6.13, 1.33, 8.78], [4.06, 2.63, 8.02], [4.26, 9.9, 3.89], [2.95, 2.95, 5.12], [2.9, 4.9, 10.6], [0.44, 10.23, 7.62], [1.37, 2.05, 0.94], [3.58, 2.25, 0.13], [6.11, 4.46, 4.98], [6.54, 2.13, 0.58], [9.09, 8.25, 8.62], [0.67, 3.75, 5.85], [7.35, 10.59, 4.03], [1.4, 2.92, 8.95], [2.84, 0.66, 6.72], [10.59, 0.49, 5.13], [1.08, 5.78, 8.11], [3.49, 4.89, 3.53], [3.6, 8.21, 6.76], [6.94, 3.74, 7.42], [8.83, 6.37, 5.2], [3.32, 10.35, 1.12], [1.99, 8.88, 9.47], [6.08, 10.59, 1.64], [1.61, 5.98, 5.02], [7.53, 7.76, 2.83], [2.27, 6.92, 2.12], [5.25, 1.11, 5.93], [0.87, 4.01, 3.06], [9.87, 2.41, 7.75], [9.08, 5.46, 7.75], [0.43, 7.85, 6.68], [1.08, 9.22, 4.55], [1.92, 0.83, 3.14], [10.14, 10.08, 2.41], [4.79, 6.93, 4.09], [8.2, 5.27, 2.55], [10.33, 7.18, 2.89], [8.45, 9.17, 0.55]], "Zn": [[8.16, 7.59, 6.95], [7.76, 4.94, 6.06], [5.09, 4.26, 7.54], [4.76, 8.59, 5.18], [3.23, 8.52, 0.06], [2.53, 9.77, 7.84], [7.93, 2.23, 8.27], [2.5, 6.63, 6.91], [5.19, 2.66, 9.95], [8.5, 2.59, 0.29], [10.33, 8.57, 1.3], [8.17, 9.64, 2.59], [8.45, 3.49, 3.2], [10.0, 2.19, 5.82], [1.14, 5.99, 0.9], [1.3, 7.45, 3.73], [6.91, 6.32, 1.48], [10.12, 0.65, 8.57]]}}, "density": {"method": "The volume that VASP's r²SCAN+rVV10 gave after the learned potential's quench.", "known_error": "It was 4% from the measured density (root mean square) in 45 oxide glasses and dense films.", "g_per_cm3": 5.23}, "thermal_conductivity": {"method": "Calculated by the harmonic theory of Allen and Feldman, in r²SCAN+rVV10 without spin, by our plane-wave PAW DFT code. That relaxed the cell's atoms again at its volume, to 0.003 eV/Å, and found its force constants by perturbation theory, at 500 eV and Γ. They were interpolated to 4×4×4 wavevectors, with the long-ranged forces of the Born charges. A mode's diffusivity sums its couplings to the others by the heat flux, and we gave that sum's delta function a Gaussian's standard deviation of 1.1 meV, which is four spacings of the lower half of the modes. The modes have Bose–Einstein statistics, and the structure is frozen at every temperature. Anharmonicity, the long free paths of sound waves, any electrons' heat and a film's interfaces are left out.", "known_error": "It usually reads low, and it failed its check on films. For about 55 bulk oxide glasses at room temperature, it gave a median 0.8 of the measured value, and 0.65 to 1.1 for eight in ten. About a quarter of those were measured as diffusivities, which we multiplied by our own heat capacities. For 19 oxide and nitride films the median was 0.8 too, but that range was 0.5 to 1.6, and it predicted the changes between one laboratory's films no better than assuming none. In–Zn and In–Ga–Zn oxides read 0.45 to 0.75, and no oxide of Hf or Zr could be checked. Other temperatures are nearly unchecked, and the cold values can be much lower still, as Si₃N₄'s was at 100 K.", "at_300_k_w_per_m_k": 0.738, "along_x_y_and_z_at_300_k_w_per_m_k": [0.745, 0.711, 0.756], "by_temperature_w_per_m_k": {"100 K": 0.419, "150 K": 0.548, "200 K": 0.636, "250 K": 0.696, "300 K": 0.738, "400 K": 0.789, "500 K": 0.818, "600 K": 0.835}}, "dielectric_response": {"method": "Perturbation theory in r²SCAN+rVV10 by our DFT code, on a shifted 2×2×2 mesh, with the ions' part from the harmonic modes at Γ. One soft mode can dominate that part in a cell.", "known_error": "These weren't themselves checked against measurements. In 356 oxide cells both constants were a median 2% above those of a method in VASP, whose static constant erred by about 25% against measured oxides. That one was 1.6 to 1.8 times too high for five of nine films with much La or Zr, and only 0.4 to 0.6 of the four highest measured constants, those of Nb₂O₅, SrTa₂O₆, LaLuO₃ and a bismuth borate.", "electronic_dielectric_constant": 3.63, "static_dielectric_constant": 13.4, "mean_born_charges_e": {"Al": 2.84, "Ge": 3.36, "In": 3.21, "O": -1.94, "Zn": 2.13}}, "notes_on_the_results": {"remarks": ["1 of the 6 melts showed Bragg peaks at first, and ended amorphous only when cooled again, faster."]}, "run_times": ["r²SCAN+rVV10 relaxation, perturbation theory with a field and Allen–Feldman sums in our DFT code (101 atoms): 703 s on 16 vCPUs (AMD EPYC)."]}